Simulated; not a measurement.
{"formula": "KAg5S3", "space_group": "P-62c", "property": "spin–orbit splittings at the band edges", "method": {"name": "r²SCAN with spin–orbit coupling", "program": "dft", "known_error": "In our tests on 11 semiconductors with no atom heavier than tellurium, r²SCAN's split-off energies were typically 5% under the measured ones (in Carrier and Wei, arXiv:cond-mat/0403409), while its gaps are usually too narrow, and its spin splittings have had only one test against measurement (Sakano et al., arXiv:1205.3005)."}, "notes": ["The bands, and so the gap, were made self-consistent with spin–orbit coupling, with no atom moved.", "The remaining notes are on the crystal's structure and ground state.", "r²SCAN puts Cu's and Ag's filled d levels too high, so such a compound's gap is typically 0.6 to 1.1 eV too narrow, and can close."], "structure": {"cell": {"a": 13.358, "c": 7.929}, "sites": [["K", "2a", 0, 0, 0], ["K", "4f", "1/3", "2/3", 0.0006], ["Ag", "6g", 0.475, 0, 0], ["Ag", "6h", 0.3085, 0.0036, 0.25], ["Ag", "6h", 0.3574, 0.3579, 0.25], ["Ag", "12i", 0.1541, 0.8208, 0.0004], ["S", "6h", 0.0895, 0.8728, 0.25], ["S", "6h", 0.1167, 0.5397, 0.25], ["S", "6h", 0.449, 0.2239, 0.25]], "relaxed_in": "r²SCAN", "starting_structure": "a measured one from the Crystallography Open Database"}, "values": {"r²SCAN_gap_without_the_coupling_eV": 0.82, "r²SCAN_gap_with_the_coupling_eV": 0.76, "valence_top_at": "Γ", "conduction_bottom_at": "Γ", "valence_spin_splitting_meV": 0, "valence_spin_splitting_coefficient_α_eV_Å": "under 0.05", "conduction_spin_splitting_meV": 0, "conduction_spin_splitting_coefficient_α_eV_Å": "under 0.05"}, "ground_state": {"method": "r²SCAN", "program": "dft", "energy_above_hull_meV_per_atom": 0, "magnetic_order": "none"}, "notes_on_the_results": {"notes": ["Without the coupling, neither edge is a threefold level that lies clear of the other bands, so no split-off energy is given.", "Spins at the valence edge: the band's two branches lie within 1 meV of each other. Near Γ they have no splitting that is linear in k, or one with a coefficient under 0.05 eV Å.", "Spins at the conduction edge: the band's two branches lie within 1 meV of each other. Near Γ they have no splitting that is linear in k, or one with a coefficient under 0.05 eV Å."]}, "run_times": {"this_property": ["r²SCAN+SOC single point with band energies (54 atoms, 16 k-points, with a search for the band edges over many further k-points): 21 min on 16 vCPUs (Intel Xeon)."]}}